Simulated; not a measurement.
{"formula": "CaCrP4O12", "space_group": "C2/c", "property": "refractive index and optical absorption", "method": {"name": "r²SCAN+U by independent particles, moved to HSE06's gap, without excitons, local fields, phonons or spin–orbit coupling", "program": "dft", "known_error": "We have no test on magnets, and in our tests on 54 other crystals with direct gaps over 1.2 eV, it missed the refractive index measured below the gap by 3% on average."}, "notes": ["In a magnet one shift for all transitions is crude, and those within an ion's own shell, which colour many such crystals, are missing.", "The onsets share the error of HSE06's gap. In our tests on 44 magnetic insulators of 3d metals, HSE06 missed the measured gap, mostly an edge of absorption, by 0.7 eV on average, and was usually too wide.", "Coordinates of k are in the reciprocal axes of the conventional cell.", "The remaining notes are on the crystal's structure and ground state.", "In our tests on oxides, the gap in r²SCAN with a U missed measured ones by 0.5 eV on average, and was about as often too wide as too narrow.", "r²SCAN+U can choose the wrong magnetic order, or give one to a crystal that really has none."], "caution": "Some of these results are doubtful; see the notes after them.", "values": {"refractive_index_at_long_wavelengths": 1.57, "electronic_permittivity": 2.46, "refractive_index_at_589_nm": 1.58, "refractive_index_at_589_nm_by_polarisation": {"at 50° from a": 1.56, "along b": 1.58, "at 20° from c": 1.59}, "birefringence_at_long_wavelengths": 0.027, "birefringence_at_589_nm": 0.029, "abbe_number": 74, "onset_of_direct_absorption_at_1_per_μm_eV": 4.07, "onset_above_band_gap_eV": 0.04, "onset_of_direct_absorption_at_10_per_μm_eV": 8.29, "direct_absorption_at_589_nm_per_μm": 0, "efficiency_of_an_ideal_solar_cell_0.5_μm_thick_by_direct_absorption_percent": 0.0}, "structure": {"cell": {"a": 12.284, "b": 8.785, "c": 10.228, "beta": 120.21}, "sites": [["Ca", "4e", 0, 0.5432, 0.25], ["Cr", "4c", 0.25, 0.25, 0], ["P", "8f", 0.0037, 0.2233, 0.4735], ["P", "8f", 0.1897, 0.0074, 0.7057], ["O", "8f", 0.0391, 0.3594, 0.4198], ["O", "8f", 0.0592, 0.2462, 0.9333], ["O", "8f", 0.082, 0.116, 0.1684], ["O", "8f", 0.1266, 0.1218, 0.5654], ["O", "8f", 0.2053, 0.4315, 0.8027], ["O", "8f", 0.2171, 0.0849, 0.8473]], "relaxed_in": "r²SCAN+U (U = 1 eV on Cr)", "starting_structure": "a calculated one from the Materials Project"}, "ground_state": {"method": "r²SCAN+U", "program": "dft", "energy_above_hull_meV_per_atom": 35, "magnetic_order": "ferromagnetic", "kind_of_order_is_decided_in_this_method": false}, "notes_on_the_results": {"notes": ["Every transition is moved up by 1.96 eV, which makes the least direct gap 4.04 eV, as in HSE06. That is also its band gap, to within 0.02 eV.", "The transition across r²SCAN+U's least direct gap, at a point near k = (0.47, 0, −0.03), is forbidden or nearly so: its Kane energy 2|p|²/m is under 0.01 eV. No transition at that point up to 3.0 eV higher has a mean Kane energy of 1 eV.", "Some polarisation reaches 1 per μm at 4.06 eV, but from 4.26 to 5.36 eV none does, and only at 7.65 eV do they all. The first polarisation lies along c and the last at 42° from a, 78° apart. In between, the strongest absorption falls back to 0.00 per μm, at 4.43 eV.", "Up to 11 eV, the mean ε₂, smoothed, has a peak of 0.39 at 8.3 eV.", "A weaker band lies below the main absorption, and the onset at 1 per μm may be either's.", "The remaining notes are on the crystal's structure and ground state.", "The magnetic order is undecided, since the lowest states are too close to rank with confidence."]}, "run_times": {"this_property": ["HSE06 single point with band energies (36 atoms, 16 k-points, bands at 6 k-points, spin-polarised): 1.9 min on 16 vCPUs (AMD EPYC).", "r²SCAN+U single point with independent-particle optics, 2 runs (36 atoms, 96 k-points, spin-polarised): 88 s (1 k-point for the optics, 71 empty bands) and 49 min (124 empty bands) on 16 vCPUs (AMD EPYC).", "Together these used 14 vCPU-hours."]}}